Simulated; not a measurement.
{"formula": "K2AgAs3Se6", "space_group": "P2_1/c", "property": "point defect", "of": {"defect": "Se vacancy", "site": ["Se", "4e", 0.0889, 0.2234, 0.056]}, "method": {"name": "DD-RSH-CAM supercell at one k-point, with the atoms held where r²SCAN+rVV10 left them after a search in PBEsol, and corrected for its size", "program": "VASP 6.6.1, with our DFT code for the band gap and the permittivities, and pydefect 0.10.1 for the correction", "known_error": "Seven anion vacancies' levels were 0.2 eV from measured ones on average."}, "notes": ["Only the nearest neighbours are listed, so longer bonds may be left out.", "The remaining notes are on the crystal's structure and ground state.", "r²SCAN+rVV10 puts Cu's and Ag's filled d levels too high, so such a compound's gap is typically 0.6 to 1.1 eV too narrow, and can close."], "caution": "Some of these results are doubtful; see the notes after them.", "values": {"host_band_gap_eV": 2.57, "stable_charges": [2, 1, 0], "further_charges_may_be_stable": true, "transition_levels": [{"charges": "+2/+1", "above_valence_band_eV": 0.3, "below_conduction_band_eV": 2.26}, {"charges": "+1/0", "above_valence_band_eV": 1.17, "below_conduction_band_eV": 1.4}]}, "structure": {"cell": {"a": 12.598, "b": 7.504, "c": 17.93, "beta": 127.96}, "sites": [["K", "4e", 0.0846, 0.1175, 0.2399], ["K", "4e", 0.2813, 0.6331, 0.6133], ["Ag", "4e", 0.0266, 0.0097, 0.4269], ["As", "4e", 0.2816, 0.0919, 0.6575], ["As", "4e", 0.3341, 0.558, 0.3699], ["As", "4e", 0.3863, 0.169, 0.5066], ["Se", "4e", 0.0889, 0.2234, 0.056], ["Se", "4e", 0.1527, 0.6924, 0.229], ["Se", "4e", 0.2158, 0.0943, 0.9196], ["Se", "4e", 0.2522, 0.5844, 0.959], ["Se", "4e", 0.3839, 0.2098, 0.8142], ["Se", "4e", 0.4582, 0.2426, 0.6644]], "relaxed_in": "r²SCAN+rVV10", "starting_structure": "a measured one from the Crystallography Open Database"}, "ground_state": {"method": "r²SCAN+rVV10", "program": "our DFT code", "energy_above_hull_meV_per_atom": 0, "magnetic_order": "none"}, "notes_on_the_results": {"notes": ["Charges from +2 to 0 were calculated, in a supercell of 96 atoms whose images lie 14.7 Å apart. There, at one mean-value k-point, away from Γ, VASP relaxed nine defect structures with PBEsol, and then, with r²SCAN+rVV10, the best at each charge that the defect held. A relaxation stops, often at its first step in the second functional, once it is predicted to gain under 4 meV more in the first or 8 meV in the second, and that gain is counted. One that runs out of steps may have up to 50 meV left. The size correction (after Kumagai and Oba) uses a static permittivity of 8.9 to 11.8 by axis. Of three sites it is on the one that is lowest at a charge of +2, by 0.07 and 0.25 eV in PBEsol. Its other charges were started only there, and on another site its levels may differ. Of the six sites that Se has, only three were calculated.", "VASP then ran DD-RSH-CAM on three of the defect's structures and on the perfect cell, with the atoms held. Those are the states that were stable in r²SCAN or might become so, and the hybrid hasn't tested any other charge. The valence-band top is the perfect cell's highest level, moved by r²SCAN's step from its k-point to the true top, and the gap of 2.6 eV is DD-RSH-CAM's by our DFT code. DD-RSH-CAM's share of exact exchange falls from 100% at short range to 15% at long range, which is the inverse of the crystal's electronic permittivity, and is half way between at 0.4 Å.", "As the Fermi level rises through the gap, the defect's charge seems to go from +2 to +1, then 0. (+2/+1) lies 0.30 eV above the valence-band top and 2.26 eV below the conduction-band bottom. (+1/0) lies 1.17 eV above the valence-band top and 1.40 eV below the conduction-band bottom. No negative state was found to be stable in the gap.", "Counting from the valence-band top, the study from r²SCAN+rVV10's energies, in HSE06's gap of 2.1 eV, has (+2/+1) at 0.12 eV; (+1/0) at 0.69 eV. That puts (+2/+1) 2.01 eV and (+1/0) 1.45 eV below HSE06's conduction-band bottom. Not all of that study's levels are settled.", "At a charge of +2, one As atom nearby moves 1.0 Å away from the site, and then has 2 Se at 2.34 to 2.38 Å. At a charge of +1, with one unpaired electron and 68% of the atoms' spin on one As, its nearest As (at first 2.39 Å away) moves about 0.05 Å inwards, and its 2 nearest Ag (at first 2.72 to 2.78 Å away) move about 0.4 Å outwards. At a charge of 0, its nearest As (at first 2.39 Å away) moves by under 0.05 Å on average, and its 2 nearest Ag (at first 2.72 to 2.78 Å away) move about 0.3 Å inwards.", "No run was made at a negative charge, since the search stops where PBEsol shows no level of the defect's own for more electrons, so such a state isn't ruled out.", "The study in r²SCAN has these doubts, which the hybrid hasn't tested. A separate search, for the crystal's doping limits, found this defect lower, with a formation energy at the valence-band top of 2.80 eV at a charge of −1 and 4.51 eV at −2, though perhaps on another site. So a stable charge or a level may be missing or wrong here."]}, "run_times": {"this_property": ["Our DFT code, r²SCAN DFPT permittivity and Born charges with their ground state (48 atoms, 12 k-points, further k-points of its own for the field's response): 5.8 min on 16 vCPUs (Intel Xeon).", "Our DFT code, RPA@r²SCAN dielectric matrix at one q-point with its ground state (48 atoms, 1 k-point, 5,575 empty bands, 100 eV screening cutoff): 42 min on 16 vCPUs (Intel Xeon).", "Our DFT code, DD-RSH-CAM single point (48 atoms, 4 k-points): 11 min on 32 vCPUs (Intel Xeon).", "Our DFT code, DD-RSH-CAM's screened stand-in single point with band energies (48 atoms, 4 k-points, bands at 3 k-points): 3.0 h on 32 vCPUs (Intel Xeon).", "Our DFT code, r²SCAN single point, 2 runs (48 atoms): 25 s (12 k-points) and 40 s (32 k-points) on 16 vCPUs (Intel Xeon).", "Our DFT code, r²SCAN single point with band energies, 4 runs (48 atoms): from 31 s (18 k-points, bands at 4 k-points) to 2.2 min (12 k-points, bands at 55 k-points) on 16 vCPUs, summing to 5.6 min.", "Our DFT code, HSE06 single point with band energies (48 atoms, 4 k-points, bands at 3 k-points): 1.8 h on 32 vCPUs (Intel Xeon).", "Our DFT code, r²SCAN DFPT Γ-point phonons, permittivity and Born charges with their ground state (48 atoms, 12 k-points, further k-points of its own for the field's response): 22 min on 16 vCPUs (Intel Xeon).", "pydefect, finite-size charge corrections, 10 runs: 2 to 3 s each on 4 vCPUs, summing to 22 s.", "Its runs, timed or not, include those on the perfect crystal, and the semilocal search for the defect's structures."]}}